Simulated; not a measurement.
{"formula": "NiPdB", "space_group": "P2_1/m", "property": "optical response and colour of a metal", "method": {"name": "r²SCAN", "program": "dft", "known_error": "In our tests on 21 metals, its reflectance near 633 nm missed the measured one by 4 percentage points in the median, but by 19 to 28 in copper, TiN and AuAl₂, and in an earlier test by 38 in VN."}, "notes": ["The spectrum is that of independent particles, without local fields or spin–orbit coupling. The free electrons' damping isn't calculated, but taken as 0.1 eV. The transitions between bands are smeared by 0.1 eV, and their lifetimes, which would smooth peaks and dips, are left out.", "A reflectance is a flat surface's at normal incidence, and the colour is that of its mirror reflection in daylight. They and ε are means over polarisations. The film is free-standing and has that mean ε, and the sunlight is AM1.5G. The sphere is far smaller than the wavelength, and a value for a range is a mean over photon energy.", "The lowest plasmon is taken as the first energy at which ε₁ rises through zero with an ε₂ under 2, or under 5 if that zero is sharp. The strongest peak of energy loss can lie far higher. Over 8 eV ε₁ often grazes zero, so the plasmon can be many eV wide, and another zero could have counted. Its energy hasn't been tested against measurement."], "structure": {"cell": {"a": 4.006, "b": 2.998, "c": 5.326, "beta": 99.91}, "sites": [["Ni", "2e", 0.1752, 0.25, 0.154], ["Pd", "2e", 0.2769, 0.25, 0.6476], ["B", "2e", 0.6406, 0.25, 0.0356]], "relaxed_in": "r²SCAN", "starting_structure": "a calculated one from the Alexandria database"}, "values": {"unscreened_plasma_energy_of_free_electrons_eV": 5.02, "least_unscreened_plasma_energy_over_polarisations_eV": 4.32, "polarisation_of_plasmon_and_onset": "in the direction in which the crystal conducts best", "lowest_plasmon_eV": 21.15, "interband_onset_eV": null, "reflectance_percent": {"450 nm": 56, "550 nm": 53, "633 nm": 55, "650 nm": 56}, "permittivity_at_633_nm": {"ε1": -1.5, "ε2": 20}, "interband_ε2": {"0.5 eV": 49, "0.75 eV": 34, "1 eV": 33, "1.25 eV": 26, "1.5 eV": 23, "2 eV": 19, "3 eV": 14, "5 eV": 6.5}, "plasmonic_quality_−ε1/ε2_at_633_nm": 0.08, "colour_CIELAB": {"L*": 78, "a*": 2, "b*": -2, "C*": 3}, "sunlight_absorbed_by_an_opaque_piece_percent": 40, "daylight_through_a_10_nm_film_percent": 23, "width_of_hyperbolic_range_eV": 0.0, "absorption_of_a_small_sphere_in_water_um2_per_um3": {"400 to 700 nm": 15, "700 to 1350 nm": 5.4}, "mean_interband_ε2_from_800_to_2500_nm": 32}, "ground_state": {"method": "r²SCAN", "program": "dft", "energy_above_hull_meV_per_atom": 83, "magnetic_order": "none"}, "notes_on_the_results": {"notes": ["The free electrons' plasma energy is 5.02 eV (5.4 at 44° from c, 5.3 along b and 4.3 at 34° from a). The plasmon is given for light polarised in the direction in which the crystal conducts best. That polarisation's ε₁ first rises through zero at 4.65 eV, but with an ε₂ of 7.1 that is too damped to count as a plasmon. The lowest zero that is sharp, or has little loss, is the plasmon at 21.15 eV.", "For light polarised in the direction in which the crystal conducts best, the ε₂ of the transitions between bands is already over 1 at 0.3 eV, the lowest energy that is looked at, so no onset is given. A clear window, in which it stays under 1 just above the plasmon, is looked for only where the plasmon lies under 5 eV.", "At 633 nm, by axis, ε is −5.0 + 17i at 21° from c, −2.2 + 22i at 11° from a and 2.5 + 20i along b. Depending on the polarisation, the reflectance runs from 51 to 58%, a contrast of 6 points by the unrounded values.", "The absorption of a small sphere of it in water has no strong, clear peak between 0.5 and 5 eV, but rises to 67 μm² per μm³ by 5 eV. The sphere's plasmon needs ε₁ near −3.5 and a small ε₂.", "From 4.40 eV to 8 eV, the highest that is looked at, ε₁ is negative for one polarisation and positive for another, and that is the widest of several such stretches. But to count as hyperbolic it has to be larger in size than ε₂ in both, and no such range is 0.05 eV wide. Within that stretch it comes nearest at 6.36 eV, where ε is −1.3 + 4.7i at 5° from c and 1.6 + 5.6i along b."]}, "run_times": {"this_property": ["r²SCAN single point with independent-particle optics (6 atoms, 968 k-points, 484-point k-mesh for the optics, 82 bands, k·p interpolation between the k-points): 1.7 min on 4 vCPUs (Intel Xeon)."]}}